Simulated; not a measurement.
{"formula": "NdAlO3", "space_group": "R-3c", "property": "relaxed structure and ground state", "method": {"name": "PBE+D3", "program": "our DFT code", "in_general": "The crystal is relaxed with density functional theory in our DFT code, a plane-wave PAW code, using PBE+D3, with spin. That is PBE, a GGA functional, with the D3(BJ) correction for dispersion forces. DFT starts from a learned potential's guess (PET-MAD or PET-OMat) where that lies near the starting structure, and from the starting structure too where the guess goes far. A few collinear magnetic orders are tried wherever a moment survives, and the relaxation keeps the starting symmetry unless such an order lowers it. All this is at 0 K, for perfectly ordered crystals, without zero-point energy, spin–orbit coupling or a Hubbard U.", "caveats": ["Holding 4f in the core can leave false steps in formation energy against La and Lu, which keep it in the valence. We haven't measured them in PBE+D3. A frozen 4f shell overstates the lanthanides' contraction. In our r²SCAN tests against measured cells, insulators' volumes were typically 2% too large with Pr or Nd and 1 to 2% too small with Dy to Tm, against 0.5% too large with Y, La or Lu.", "Our PAW files hold the 4f electrons of Nd in the core, as those of a trivalent ion, so its 4f moments and levels are left out unless a method treats that shell by name."]}, "notes": ["Nd is calculated as trivalent, with its 4f electrons held in the core, so their moment and levels are left out. Its PAW file is pslibrary's, regenerated by Quantum ESPRESSO 7.5's atomic code with an added f projector that was set by agreement with VASP.", "Holding 4f in the core can leave false steps in formation energy against La and Lu, which keep it in the valence. We haven't measured them in PBE+D3. A frozen 4f shell overstates the lanthanides' contraction. In our r²SCAN tests against measured cells, insulators' volumes were typically 2% too large with Pr or Nd and 1 to 2% too small with Dy to Tm, against 0.5% too large with Y, La or Lu."], "structure": {"cell": {"a": 5.347, "c": 12.919}, "sites": [["Nd", "6a", 0, 0, 0.25], ["Al", "6b", 0, 0, 0], ["O", "18e", 0.4486, 0, 0.25]], "relaxed_in": "PBE+D3", "starting_structure": "a calculated one from the Materials Project", "before_relaxation": {"space_group": "R-3c", "cell": {"a": 5.331, "c": 12.89}, "sites": [["Nd", "6a", 0, 0, 0.25], ["Al", "6b", 0, 0, 0], ["O", "18e", 0.4509, 0, 0.25]]}}, "values": {"volume_Å3_per_atom": 10.66, "density_g_per_cm3": 6.83, "formation_energy_eV_per_atom": -3.334, "band_gap_eV": 4.35, "least_direct_gap_eV": 4.36, "magnetic_order_without_4f_moments": "none"}, "notes_on_the_results": {"notes": ["Relaxed NdAlO₃: space group R-3c, 10 atoms in the primitive cell, 10.66 Å³ per atom, 6.83 g/cm³", "Neighbours: Nd has 12 O (3 at 2.40, 6 at 2.66 and 3 at 2.95 Å) [distorted NdO₁₂ cuboctahedron]. Al has 6 O at 1.90 Å [AlO₆ octahedron]. O has 2 Al at 1.90 Å (163° apart) and 4 Nd (1 at 2.40, 2 at 2.66 and 1 at 2.95 Å). The shortest Nd–Al distance is 3.23 Å, Nd–Nd 3.76 Å and Al–Al 3.76 Å.", "Formation energy: −3.334 eV per atom, from double hcp Nd (space group P6_3/mmc), fcc Al (space group Fm-3m) and O₂ molecules.", "Magnetism: no moments survive from a start with parallel spins. Nd's 4f moment is left out, since its 4f electrons are held in the core.", "Band gap (PBE+D3): 4.35 eV, indirect, from the zone-boundary point k = (0, 0.5, 1) to Γ. The least direct gap is 4.36 eV, at Γ. Here k is in the reciprocal axes of the conventional cell."]}, "run_times": {"this_calculation": ["Our DFT code, PBE+D3 single point, 2 runs (10 atoms): 2 s (108 k-points, spin-polarised) and 2 s (7×7×7 k-mesh) on 4 vCPUs (AMD EPYC).", "Our DFT code, PBE+D3 relaxation (10 atoms, 108 k-points, 5 steps): 4 s on 4 vCPUs (AMD EPYC).", "Our DFT code, PBE+D3 single point with band energies, 2 runs (10 atoms, 108 k-points): 1 s (bands at 8 k-points) and 3 s (bands at 66 k-points) on 4 vCPUs (AMD EPYC).", "s-dftd3, D3 dispersion energies at several volumes (10 atoms): 1 s on 4 vCPUs (Intel Xeon).", "Together these used 52 vCPU-seconds."]}}